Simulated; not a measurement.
{"formula": "Ba3MgNb2O9", "space_group": "P-3m1", "property": "relaxed structure and ground state", "method": {"name": "revPBE+D3", "program": "dft", "in_general": "The crystal is relaxed with density functional theory in a plane-wave PAW code, using revPBE+D3, with spin. That is revPBE, a GGA functional, with the D3(BJ) correction for dispersion forces. DFT starts from a learned potential's guess (PET-MAD or PET-OMat) where that lies near the starting structure, and from the starting structure too where the guess goes far. A few collinear magnetic orders are tried wherever a moment survives, and the relaxation keeps the starting symmetry unless such an order lowers it. All this is at 0 K, for perfectly ordered crystals, without zero-point energy, spin–orbit coupling or a Hubbard U."}, "structure": {"cell": {"a": 5.785, "c": 7.099}, "sites": [["Ba", "1a", 0, 0, 0], ["Ba", "2d", "1/3", "2/3", 0.3325], ["Mg", "1b", 0, 0, 0.5], ["Nb", "2d", "1/3", "2/3", 0.8206], ["O", "3e", 0.5, 0, 0], ["O", "6i", 0.1712, 0.8288, 0.6739]], "relaxed_in": "revPBE+D3", "starting_structure": "a measured one from the Crystallography Open Database", "before_relaxation": {"space_group": "P-3m1", "cell": {"a": 5.775, "c": 7.088}, "sites": [["Ba", "1a", 0, 0, 0], ["Ba", "2d", "1/3", "2/3", 0.3319], ["Mg", "1b", 0, 0, 0.5], ["Nb", "2d", "1/3", "2/3", 0.8208], ["O", "3e", 0.5, 0, 0], ["O", "6i", 0.1706, 0.8294, 0.6743]]}}, "values": {"volume_Å3_per_atom": 13.71, "density_g_per_cm3": 6.18, "formation_energy_eV_per_atom": -2.916, "band_gap_eV": 2.89, "least_direct_gap_eV": 3.08, "magnetic_order": "none"}, "measured": ["Measured at an unlisted temperature: a = 5.775 Å and c = 7.088 Å (Lufaso, Chemistry of Materials, 2004; COD 4000398). The relaxed volume is 0.5% larger. In the measured cell, the relaxed fractional coordinates put every atom within 0.01 Å of its measured place."], "notes_on_the_results": {"notes": ["Relaxed Ba₃MgNb₂O₉: space group P-3m1, 15 atoms in the primitive cell, 13.71 Å³ per atom, 6.18 g/cm³", "Neighbours: Ba1 has 12 O (6 at 2.88 and 6 at 2.89 Å) [BaO₁₂ cuboctahedron]. Ba2 has 12 O (9 at 2.89 and 3 at 2.92 Å) [BaO₁₂ cuboctahedron]. Mg has 6 O at 2.11 Å [MgO₆ octahedron]. Nb has 6 O (3 at 1.93 and 3 at 2.10 Å) [NbO₆ octahedron, angles 87 to 94°]. O1 has 2 Nb at 2.10 Å (180° apart) and 4 Ba at 2.89 Å. O2 has 1 Nb at 1.93 Å, 1 Mg at 2.11 Å and 4 Ba (1 at 2.88, 2 at 2.89 and 1 at 2.92 Å). The shortest Ba–Nb distance is 3.47 Å and Ba–Mg 3.55 Å.", "Formation energy: −2.916 eV per atom, from bcc Ba (space group Im-3m), hcp Mg (space group P6_3/mmc), bcc Nb (space group Im-3m) and O₂ molecules.", "Magnetism: no moments survive from a start with parallel spins.", "Band gap (revPBE+D3): 2.89 eV, indirect, from A to Γ. The least direct gap is 3.08 eV, at a point near k = (0, 0, 0.1). Here k is in the reciprocal axes of the conventional cell."]}, "run_times": {"this_calculation": ["revPBE+D3 single point, 2 runs (15 atoms): 10 s (4×4×4 k-mesh, spin-polarised) and 11 s (243 k-points) on 4 vCPUs (Intel Xeon).", "revPBE+D3 relaxation (15 atoms, 4×4×4 k-mesh, 6 steps): 10 s on 4 vCPUs (Intel Xeon).", "revPBE+D3 single point with band energies, 3 runs (15 atoms, 4×4×4 k-mesh): from 7 s (bands at 7 k-points) to 9 s (bands at 39 k-points) on 4 vCPUs (Intel Xeon), summing to 24 s.", "s-dftd3, D3 dispersion energies at several volumes (15 atoms): 1 s on 4 vCPUs (Intel Xeon).", "Together these used 3.7 vCPU-minutes."]}}